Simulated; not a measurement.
{"formula": "C30H22Co2N4O10", "space_group": "P-1", "property": "refractive index and optical absorption", "method": {"name": "r²SCAN+rVV10 by independent particles, moved to HSE06's gap, without excitons, local fields, phonons or spin–orbit coupling", "program": "dft", "known_error": "We have no test on magnets, and in our tests on 54 other crystals with direct gaps over 1.2 eV, it missed the refractive index measured below the gap by 3% on average."}, "notes": ["In a magnet one shift for all transitions is crude, and those within an ion's own shell, which colour many such crystals, are missing. Local fields would lower the index and the absorption most for light polarised perpendicular to its chains.", "The onsets share the error of HSE06's gap. In our tests on 44 magnetic insulators of 3d metals, HSE06 missed the measured gap, mostly an edge of absorption, by 0.7 eV on average, and was usually too wide.", "Coordinates of k are in the reciprocal axes of the conventional cell.", "The remaining notes are on the crystal's structure and ground state.", "Without a U, the gap in r²SCAN+rVV10 of a compound with moments on an open d shell can be several times too narrow.", "r²SCAN+rVV10 can choose the wrong magnetic order, or give one to a crystal that really has none."], "structure": {"cell": {"a": 7.38, "b": 8.815, "c": 10.623, "alpha": 79.4, "beta": 74.11, "gamma": 76.17}, "sites": [["N", "2i", 0.1324, 0.4488, 0.1939], ["N", "2i", 0.2794, 0.691, 0.0766], ["H", "2i", -0.0034, 0.0983, 0.2671], ["H", "2i", 0.0124, 0.3284, 0.3705], ["H", "2i", 0.1016, 0.1108, 0.0218], ["H", "2i", 0.1663, 1.0077, 0.4938], ["H", "2i", 0.2384, 0.4217, 0.4726], ["H", "2i", 0.2458, 0.3334, 0.8912], ["H", "2i", 0.3298, 0.9027, 0.0968], ["H", "2i", 0.3626, 0.5321, 0.7969], ["H", "2i", 0.4141, 0.5131, 0.4011], ["H", "2i", 0.445, 0.9788, 0.8533], ["H", "2i", 0.4721, 0.7827, 0.7021], ["Co", "2i", 0.1661, 0.6413, 0.2723], ["C", "2i", 0.0545, 0.1975, 0.2076], ["C", "2i", 0.0633, 0.3241, 0.2648], ["C", "2i", 0.116, 0.2028, 0.0712], ["C", "2i", 0.1754, 0.2061, 0.6495], ["C", "2i", 0.194, 0.3289, -0.0026], ["C", "2i", 0.2024, 0.4496, 0.0627], ["C", "2i", 0.2825, 0.5888, 0.9956], ["C", "2i", 0.3125, 1.0059, 0.4969], ["C", "2i", 0.3384, 0.826, 0.0256], ["C", "2i", 0.3484, 0.1054, 0.5709], ["C", "2i", 0.3549, 0.6178, 0.8601], ["C", "2i", 0.4039, 0.8661, 0.8912], ["C", "2i", 0.4156, 0.7585, 0.8075], ["C", "2i", 0.4164, 0.7877, 0.3554], ["C", "2i", 0.4611, 0.9004, 0.4267], ["O", "2i", 0.0989, 0.3379, 0.5929], ["O", "2i", 0.0949, 0.1523, 0.7621], ["O", "2i", 0.2455, 0.8111, 0.3417], ["O", "2i", 0.3154, 0.467, 0.3873], ["O", "2i", 0.4511, 0.3246, 0.6828]], "relaxed_in": "r²SCAN+rVV10", "starting_structure": "a measured one from the Crystallography Open Database"}, "values": {"refractive_index_at_long_wavelengths": 1.8, "electronic_permittivity": 3.25, "refractive_index_at_589_nm": 1.85, "refractive_index_at_589_nm_by_polarisation": {"at 32° from a": 1.66, "at 29° from c": 1.9, "at 15° from b": 1.97}, "birefringence_at_long_wavelengths": 0.277, "birefringence_at_589_nm": 0.313, "abbe_number": 21, "onset_of_direct_absorption_at_1_per_μm_eV": 3.47, "onset_above_band_gap_eV": 0.02, "onset_of_direct_absorption_at_10_per_μm_eV": 3.49, "direct_absorption_at_589_nm_per_μm": 0, "efficiency_of_an_ideal_solar_cell_0.5_μm_thick_by_direct_absorption_percent": 0.9}, "ground_state": {"method": "r²SCAN+rVV10", "program": "dft", "energy_above_hull_meV_per_atom": 189, "magnetic_order": "antiferromagnetic"}, "notes_on_the_results": {"notes": ["Every transition is moved up by 1.70 eV, which makes the least direct gap 3.47 eV, as in HSE06. The band gap in HSE06 is 3.45 eV, and without phonons nothing is absorbed between the two.", "The transition across r²SCAN+rVV10's least direct gap, at the zone-boundary point k = (0.5, 0, 0), is weak: its Kane energy 2|p|²/m is 0.05 eV, as a mean over polarisations. The first transition at that point whose mean Kane energy is 1 eV or more lies 2.72 eV higher. But absorption is strong just above that gap, so the transition across the least direct gap doesn't describe the edge.", "Some polarisation reaches 1 per μm at 3.47 eV, and at 3.91 eV all of them do, a spread of 0.44 eV. The first polarisation lies at 19° from c and the last at 33° from b, 88° apart. In between, the strongest absorption falls back to 0.01 per μm, at 3.63 eV.", "Up to 10 eV, the mean ε₂, smoothed by 0.1 eV, has 5 peaks, of which the lowest in energy and the most prominent are 0.53 at 4.0 eV, 4.4 at 5.4 eV, 3.3 at 6.1 eV and 3.1 at 7.3 eV."]}, "run_times": {"this_property": ["HSE06 single point with band energies (68 atoms, 12 k-points, bands at 6 k-points, spin-polarised): 96 s on 32 vCPUs (AMD EPYC).", "r²SCAN+rVV10 single point with independent-particle optics (68 atoms, 60 k-points, 297 bands, k·p interpolation between the k-points, spin-polarised): 6.3 min on 16 vCPUs (AMD EPYC).", "r²SCAN+rVV10 single point with independent-particle optics (68 atoms, 60 k-points, 1 k-point for the optics, 97 empty bands, spin-polarised): 5.2 min on 16 vCPUs (AMD EPYC).", "Together these used 3.9 vCPU-hours."]}}